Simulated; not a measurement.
{"formula": "YMgAlSe4", "space_group": "Imma", "property": "point defect", "of": {"defect": "Se vacancy", "site": ["Se", "8i", 0.2408, 0.25, 0.9963]}, "method": {"name": "DD-RSH-CAM supercell at one k-point, with the atoms held where r²SCAN+rVV10 left them after a search in PBEsol, and corrected for its size", "program": "VASP 6.6.1, with our DFT code for the band gap and the permittivities, and pydefect 0.10.1 for the correction", "known_error": "Seven anion vacancies' levels were 0.2 eV from measured ones on average."}, "notes": ["Only the nearest neighbours are listed, so longer bonds may be left out.", "A shallow level's depth isn't the hybrid's own, since the model takes its mass and permittivity from the study in r²SCAN."], "caution": "Some of these results are doubtful; see the notes after them.", "structure": {"cell": {"a": 7.867, "b": 7.874, "c": 11.121}, "sites": [["Y", "4c", 0.25, 0.25, 0.25], ["Mg", "4a", 0, 0, 0], ["Al", "4e", 0, 0.25, 0.619], ["Se", "8h", 0, 0.0065, 0.7524], ["Se", "8i", 0.2408, 0.25, 0.9963]], "relaxed_in": "r²SCAN+rVV10", "starting_structure": "a calculated one from the Alexandria database"}, "values": {"host_band_gap_eV": 1.75, "stable_charges": [2, 1, 0], "further_charges_may_be_stable": true, "transition_levels": [{"charges": "+2/+1", "above_valence_band_eV": 1.66, "below_conduction_band_eV": 0.09, "kind": "shallow donor"}, {"charges": "+1/0", "above_valence_band_eV": 1.73, "below_conduction_band_eV": 0.02, "kind": "shallow donor"}]}, "ground_state": {"method": "r²SCAN+rVV10", "program": "our DFT code", "energy_above_hull_meV_per_atom": 58, "magnetic_order": "none"}, "notes_on_the_results": {"notes": ["Charges from +2 to 0 were calculated, in a supercell of 56 atoms whose images lie 11.1 Å apart. There, at one mean-value k-point, away from Γ, VASP relaxed nine defect structures with PBEsol, and then, with r²SCAN+rVV10, the best at each charge that the defect held. A relaxation stops, often at its first step in the second functional, once it is predicted to gain under 4 meV more in the first or 8 meV in the second, and that gain is counted. One that runs out of steps may have up to 50 meV left. The size correction (after Kumagai and Oba) uses a static permittivity of 11.8 to 13.5 by axis. Of two sites it is on the one that is lowest at a charge of +2, by 0.50 eV in PBEsol. Its other charges were started only there, and on another site its levels may differ.", "VASP then ran DD-RSH-CAM on three of the defect's structures and on the perfect cell, with the atoms held. Those are the states that were stable in r²SCAN or might become so, and the hybrid hasn't tested any other charge. The valence-band top is the perfect cell's highest level, moved by r²SCAN's step from its k-point to the true top, and the gap of 1.8 eV is DD-RSH-CAM's by our DFT code. DD-RSH-CAM's share of exact exchange falls from 100% at short range to 16% at long range, which is the inverse of the crystal's electronic permittivity, and is half way between at 0.4 Å.", "As the Fermi level rises through the gap, the defect's charge goes from +2 to +1, then 0. (+2/+1) is shallow: no deeper state of its electron was found, and a hydrogen-like model with a calculated band mass of 0.26 free-electron masses binds it by roughly 0.091 eV. (+1/0) is shallow: no deeper state of its electron was found, and a hydrogen-like model with a calculated band mass of 0.26 free-electron masses binds it by roughly 0.023 eV. No negative state was found to be stable in the gap.", "Counting from the valence-band top, the study from r²SCAN+rVV10's energies, in HSE06's gap of 1.4 eV, has (+2/+1) shallow, about 0.091 eV from the conduction-band bottom by a hydrogen-like model; (+1/0) shallow, about 0.023 eV from the conduction-band bottom by a hydrogen-like model.", "At a charge of +2, one Al atom nearby moves 1.8 Å away from the site, and then has 4 Se at 2.41 to 2.81 Å.", "In DD-RSH-CAM some of the charge is in a band at a charge of +1, so that state is left out.", "No run was made at a negative charge, since the search stops where PBEsol shows no level of the defect's own for more electrons, so such a state isn't ruled out.", "These further numbers aren't settled. A state at a charge of +1 isn't counted, since some of the charge is in a band. If it is counted, then by DD-RSH-CAM's own states, at +2, +1 and 0, (+2/+1) lies 0.27 eV inside the conduction band. The energy of so spread an electron depends on the cell. At its one k-point, the perfect crystal's lowest empty level lies 0.73 eV above the conduction-band bottom, and the electron gains up to 0.26 eV by exchange with itself.", "The remaining notes are on the crystal's structure and ground state.", "At its size, the gap in r²SCAN+rVV10 is typically 20 to 40% too narrow, by our tests, and can be under half the real one."]}, "run_times": {"this_property": ["Our DFT code, r²SCAN DFPT permittivity and Born charges with their ground state (14 atoms, 72 k-points, further k-points of its own for the field's response): 32 s on 16 vCPUs (AMD EPYC).", "Our DFT code, RPA@r²SCAN dielectric matrix at one q-point with its ground state (14 atoms, 1 k-point, 1,437 empty bands, 150 eV screening cutoff): 15 s on 16 vCPUs (AMD EPYC).", "Our DFT code, DD-RSH-CAM single point (14 atoms, 48 k-points): 65 s on 16 vCPUs (AMD EPYC).", "Our DFT code, r²SCAN single point, 2 runs (14 atoms): 8 s (3×3×3 k-mesh) and 18 s (5×5×5 k-mesh) on 4 vCPUs (AMD EPYC).", "Our DFT code, r²SCAN single point with band energies (14 atoms, 3×3×3 k-mesh, bands at 47 k-points): 10 s on 16 vCPUs (AMD EPYC).", "Our DFT code, r²SCAN single point with band energies, 2 runs (14 atoms): 11 s (3×3×3 k-mesh, bands at 5 k-points) and 13 s (4×4×4 k-mesh, bands at 4 k-points) on 4 vCPUs.", "Our DFT code, HSE06 single point (14 atoms, 48 k-points): 2.2 min on 16 vCPUs (Intel Xeon).", "Our DFT code, r²SCAN DFPT Γ-point phonons, permittivity and Born charges with their ground state (14 atoms, 72 k-points, further k-points of its own for the field's response): 60 s on 16 vCPUs (AMD EPYC).", "pydefect, finite-size charge corrections, 8 runs: 2 to 3 s each on 4 vCPUs, summing to 21 s.", "Its runs, timed or not, include those on the perfect crystal, and the semilocal search for the defect's structures."]}}